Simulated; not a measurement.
{"formula": "Rh(SO4)F", "space_group": "P-1", "property": "electric field gradients and quadrupole couplings", "method": {"name": "r²SCAN", "program": "dft", "known_error": "In our tests on 74 crystals, 83 quadrupole couplings of various elements lay typically 10% from the measured ones, and within 25% four times in five, though small ones can be far off."}, "notes": ["The gradients are for atoms at rest. Vzz is the tensor's principal value of largest size. A coupling is the size of eQVzz/h, for the isotope's tabulated quadrupole moment Q (Stone, IAEA, INDC(NDS)-0833, 2021). A site's number counts its element's sites in the structure's order.", "The remaining notes are on the crystal's structure and ground state.", "In our tests on compounds of Rh, Ir, Pd, Pt or Au with oxygen or a halogen, the gap in r²SCAN was typically 30 to 50% narrower than HSE06's, which may itself be too wide."], "values": {"sites": {"Rh1": {"Vzz_1e21_V_per_m2": -4.24, "asymmetry": 0.31}, "Rh2": {"Vzz_1e21_V_per_m2": -3.86, "asymmetry": 0.71}, "S": {"Vzz_1e21_V_per_m2": -1.0, "asymmetry": 0.74, "isotope": "33S", "quadrupole_coupling_size_MHz": 1.67, "highest_NQR_line_MHz": 0.909}, "O1": {"Vzz_1e21_V_per_m2": 14.8, "asymmetry": 0.48, "Vzz_axis": "towards a neighbouring S", "isotope": "17O", "quadrupole_coupling_size_MHz": 9.18, "highest_NQR_line_MHz": 2.64}, "O2": {"Vzz_1e21_V_per_m2": 15.4, "asymmetry": 0.4, "Vzz_axis": "towards a neighbouring S", "isotope": "17O", "quadrupole_coupling_size_MHz": 9.53, "highest_NQR_line_MHz": 2.78}, "O3": {"Vzz_1e21_V_per_m2": 14.9, "asymmetry": 0.44, "Vzz_axis": "at 13° to its shortest bond (to S)", "isotope": "17O", "quadrupole_coupling_size_MHz": 9.25, "highest_NQR_line_MHz": 2.68}, "O4": {"Vzz_1e21_V_per_m2": 14.1, "asymmetry": 0.52, "Vzz_axis": "at 13° to its shortest bond (to S)", "isotope": "17O", "quadrupole_coupling_size_MHz": 8.74, "highest_NQR_line_MHz": 2.5}, "F": {"Vzz_1e21_V_per_m2": 18.4, "asymmetry": 0.75}}}, "structure": {"cell": {"a": 5.039, "b": 5.185, "c": 7.211, "alpha": 68.28, "beta": 69.28, "gamma": 84.33}, "sites": [["Rh", "1a", 0, 0, 0], ["Rh", "1f", 0.5, 0, 0.5], ["S", "2i", 0.0646, 0.3628, 0.2646], ["O", "2i", 0.164, 0.6575, 0.1651], ["O", "2i", 0.1729, 0.2364, 0.4436], ["O", "2i", 0.1791, 0.2238, 0.1077], ["O", "2i", 0.2506, 0.6486, 0.65], ["F", "2i", 0.3774, 0.0716, 0.7692]], "relaxed_in": "r²SCAN", "starting_structure": "a calculated one from the Open Quantum Materials Database"}, "ground_state": {"method": "r²SCAN", "program": "dft", "energy_above_hull_meV_per_atom": 0, "magnetic_order": "none"}, "notes_on_the_results": {"notes": ["By Löwdin's projections, O1's p orbital along the axis of Vzz holds 1.41 electrons, and the two across it 1.76 each on average; O2's p orbital along the axis of Vzz holds 1.42 electrons, and the two across it 1.77 each on average; O3's p orbital along the axis of Vzz holds 1.42 electrons, and the two across it 1.77 each on average. These counts move charge from anions to cations, so they compare only between sites with like neighbours, and to about 0.03 electron. In our tests such counts followed large changes of a gradient, but not always those of about 10%."]}, "run_times": {"this_property": ["r²SCAN single point with electric field gradients (14 atoms, 280 k-points): 6 s on 16 vCPUs (AMD EPYC).", "r²SCAN single point (14 atoms, 280 k-points): 10 s on 16 vCPUs (AMD EPYC).", "Together these used 4.3 vCPU-minutes."]}}